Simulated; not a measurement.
{"formula": "Zr3Co2AuAl3", "space_group": "P-62m", "property": "plasma frequency and Fermi velocity", "method": {"name": "r²SCAN", "program": "The DFT code and BoltzTraP2 26.3.1", "known_error": "In our tests on 28 metals, its plasma frequencies missed the measured ones by 13% in the median and were mostly too high, most of all in the magnets Fe and FeSn, at 1.7 and 2.6 times the measured."}, "notes": ["BoltzTraP2 interpolated the bands from 406 irreducible k-points. The sums over the Fermi surface are at 300 K, without spin–orbit coupling. The plasma frequency is Drude's, unscreened. All electrons are taken to have one mean free path λ, which isn't calculated. Correlations that make electrons heavier are left out.", "These are the figures of the magnetic order that is given, and can change much with that order.", "The remaining notes are on the crystal's structure and ground state.", "r²SCAN puts the magnetic metals Cr, Fe and Co too low in energy beside many of their compounds, so one that has been made can seem unstable, most of all where that element is among its competing phases.", "r²SCAN can give a metal moments that are too large, or that the real one lacks, and can choose the wrong order."], "caution": "Some of these results are doubtful; see the notes after them.", "structure": {"cell": {"a": 7.174, "c": 3.401}, "sites": [["Zr", "3f", 0.4048, 0, 0], ["Co", "2d", "1/3", "2/3", 0.5], ["Au", "1a", 0, 0, 0], ["Al", "3g", 0.7259, 0, 0.5]], "relaxed_in": "r²SCAN", "starting_structure": "a calculated one from the Open Quantum Materials Database"}, "values": {"plasma_frequency_eV": 2.22, "rms_fermi_velocity_1e5_m_per_s": 3.92, "resistivity_times_mean_free_path_1e-16_ohm_m2": 41.4, "lowest_plasma_frequency_eV": 0.57, "highest_plasma_frequency_eV": 3.76, "resistivity_times_mean_free_path_along_best_axis_1e-16_ohm_m2": 14.8, "resistivity_times_mean_free_path_along_worst_axis_1e-16_ohm_m2": 414}, "ground_state": {"method": "r²SCAN", "program": "dft", "energy_above_hull_meV_per_atom": 25, "magnetic_order": "antiferromagnetic"}, "notes_on_the_results": {"notes": ["The plasma frequency is 0.57 eV in the ab plane and 3.76 along c, with a root mean square of 2.22. On their own k-mesh, these sums have 0.21 states per eV and atom at the Fermi level.", "The resistivity times λ is 414 × 10⁻¹⁶ Ω m² in the ab plane and 14.8 along c, with a harmonic mean of 41.4.", "Its free electrons move almost only along one direction. Such a metal often opens a gap by a Peierls distortion, which needs a larger cell or less symmetry than the relaxation allows."]}, "run_times": {"this_property": ["r²SCAN single point with band energies, 5 runs (9 atoms, 735 k-points, spin-polarised): from 18 s (bands at 72 k-points) to 33 s (bands at 320 k-points) on 16 vCPUs (AMD EPYC), summing to 2.0 min.", "BoltzTraP2, band interpolation and Boltzmann transport, 3 runs (9 atoms, 8 bands): from 5 s (72 irreducible k-points) to 6 s (406 irreducible k-points) on 4 vCPUs (AMD EPYC), summing to 17 s.", "Together these used 34 vCPU-minutes."]}}